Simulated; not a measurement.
{"formula": "LaPd6Cu6", "space_group": "Immm", "property": "Bader charges", "method": {"name": "r²SCAN, with Bader's analysis of the density", "program": "our DFT code", "known_error": "In our tests on over 100 crystals, our DFT code's and VASP's mean charges of an element differed by 0.01 e in the median, and by about 0.3 e at most, in perchlorates, where our DFT code's match a calculation with all the electrons."}, "notes": ["Sites are numbered by element in the order of the structure's list, and are given only where an element's atoms differ by 0.05 e or more.", "A Bader charge is not an oxidation state: in a salt it's usually smaller, and in an alloy it also counts how the atoms share the space.", "Our own script averages the atoms' charges, and gives any maximum of the density on a bond between two like atoms of a non-metal or metalloid to those atoms.", "Electrons between the atoms, as in an electride, count as an atom's unless the density has a maximum there."], "structure": {"cell": {"a": 4.982, "b": 8.616, "c": 8.84}, "sites": [["La", "2a", 0, 0, 0], ["Pd", "4g", 0, 0.3446, 0], ["Pd", "4h", 0, 0.3022, 0.5], ["Pd", "4i", 0, 0, 0.348], ["Cu", "4j", 0.5, 0, 0.239], ["Cu", "8k", 0.25, 0.25, 0.25]], "relaxed_in": "r²SCAN", "starting_structure": "a calculated one from the Alexandria database"}, "values": {"mean_charges_e": {"La": 1.6, "Pd": -0.34, "Cu": 0.07}, "charges_of_unlike_sites_e": {"Pd1": -0.28, "Pd2": -0.43, "Pd3": -0.3}, "mean_basin_volumes_Å3": {"La": 18.9, "Pd": 16.8, "Cu": 11.7}}, "ground_state": {"method": "r²SCAN", "program": "our DFT code", "energy_above_hull_meV_per_atom": 0, "magnetic_order": "none"}, "run_times": {"this_property": ["Our DFT code, r²SCAN single point with Bader charges (13 atoms, 500 k-points): 18 s on 16 vCPUs (AMD EPYC)."]}}